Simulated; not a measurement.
{"formula": "Li3DyBi2S6", "space_group": "C2/m", "property": "refractive index and optical absorption", "method": {"name": "r²SCAN by independent particles, moved to HSE06's gap, without excitons, local fields, phonons or spin–orbit coupling", "program": "our DFT code", "known_error": "We have no test with 4f electrons held in the core, and in our tests on 54 other crystals with direct gaps over 1.2 eV, it missed the refractive index measured below the gap by 3% on average."}, "notes": ["If p, d or f levels of Bi form a band edge, spin–orbit coupling mixes them, which can brighten a weak or forbidden transition, though not one that parity forbids, and can shrink the spread between polarisations. The 4f electrons of Dy are held in the core, so every transition from or to them is missing, and the real crystal can absorb light below these onsets.", "The onsets share the error of HSE06's gap. In our tests on 56 compounds of Tl, Pb or Bi, HSE06 without spin–orbit coupling missed the measured gap by 0.5 eV on average, and was usually too wide.", "Coordinates of k are in the reciprocal axes of the conventional cell.", "The remaining notes are on the crystal's structure and ground state.", "Dy is calculated as trivalent, with its 4f electrons held in the core, so their moment and levels are left out. Its PAW file is pslibrary's, regenerated with an added f projector that was set by agreement with VASP.", "Without spin–orbit coupling, the gap in r²SCAN of a compound of Pb, Bi or Po can be far wider than the real one, as it is in PbTe and Bi₂Te₃.", "With spin–orbit coupling a gap in r²SCAN is usually too narrow, so it needn't be nearer the real one than the gap without.", "The ground state's values with spin–orbit coupling are our DFT code's without it, plus the changes that VASP finds in r²SCAN, since our DFT code can't add it with our PAW files that hold 4f electrons in the core."], "caution": "Some of these results are doubtful; see the notes after them.", "values": {"refractive_index_at_long_wavelengths": 2.79, "electronic_permittivity": 7.78, "refractive_index_at_589_nm": 3.05, "refractive_index_at_589_nm_by_polarisation": {"perpendicular to the ab plane": 2.92, "along a": 3.11, "along b": 3.11}, "birefringence_at_long_wavelengths": 0.143, "birefringence_at_589_nm": 0.196, "abbe_number": 8.6, "onset_of_direct_absorption_at_1_per_μm_eV": 3.15, "onset_above_band_gap_eV": 0.54, "onset_of_direct_absorption_at_10_per_μm_eV": 3.32, "direct_absorption_at_589_nm_per_μm": 0, "efficiency_of_an_ideal_solar_cell_0.5_μm_thick_by_direct_absorption_percent": 2.9}, "structure": {"cell": {"a": 6.846, "b": 11.868, "c": 6.656, "beta": 110.03}, "sites": [["Li", "2a", 0, 0, 0], ["Li", "4g", 0, 0.3246, 0], ["Dy", "2d", 0, 0.5, 0.5], ["Bi", "4h", 0, 0.1657, 0.5], ["S", "4i", 0.2585, 0, 0.7556], ["S", "8j", 0.2488, 0.3372, 0.7573]], "relaxed_in": "r²SCAN", "starting_structure": "a calculated one from the Alexandria database"}, "ground_state": {"method": "r²SCAN", "program": "our DFT code", "energy_above_hull_meV_per_atom": 2, "magnetic_order_without_4f_moments": "none"}, "notes_on_the_results": {"notes": ["Every transition is moved up by 0.30 eV, which makes the least direct gap 2.89 eV, as in HSE06. The band gap in HSE06 is 2.61 eV, and without phonons nothing is absorbed between the two.", "The transition across r²SCAN's least direct gap, at the zone-boundary point k = (0, 1, 0), is forbidden or nearly so: its Kane energy 2|p|²/m is under 0.01 eV. The first transition at that point whose mean Kane energy is 1 eV or more lies 0.48 eV higher.", "Some polarisation reaches 1 per μm at 3.13 eV, and at 3.21 eV all of them do, a spread of 0.09 eV. The first polarisation lies nearly perpendicular to the ab plane and the last along b, 90° apart.", "Up to 10 eV, the mean ε₂, smoothed by 0.1 eV, has peaks of 19 at 4.6 eV and 6.5 at 7.3 eV.", "Sunlight (AM1.5G) offers 4.9 mA/cm² above the band gap of 2.61 eV, of which a film 500 nm thick on a mirror, with no reflection at its front, absorbs 1.4 by direct transitions. With only the radiative loss of a perfect absorber with that gap, a film's efficiency would be 2.9%.", "Spin–orbit coupling, which is left out, narrows the least direct gap by an estimated 0.49 eV, and may move the onsets by as much. The Abbe number would be lower, with the edge so near to blue light. A solar cell's efficiency could be far from this one.", "The remaining notes are on the crystal's structure and ground state.", "The ground state's band edges weren't searched for again with spin–orbit coupling, so its gap with that may be too wide."]}, "run_times": {"this_property": ["Our DFT code, HSE06 single point with band energies (12 atoms, 36 k-points, bands at 4 k-points): 53 s on 16 vCPUs (AMD EPYC).", "Our DFT code, r²SCAN single point with independent-particle optics (12 atoms, 80 k-points, 97 bands, k·p interpolation between the k-points): 2.2 min on 4 vCPUs (Intel Xeon).", "Our DFT code, r²SCAN single point with independent-particle optics (12 atoms, 80 k-points, 1 k-point for the optics, 28 empty bands): 23 s on 4 vCPUs (Intel Xeon).", "Together these used 25 vCPU-minutes."]}}